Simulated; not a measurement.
{"formula": "Ca3Sn2O7", "space_group": "Cmcm", "property": "phonon spectrum", "method": {"name": "harmonic phonons by finite displacements in r²SCAN", "program": "Our DFT code for the forces and phonopy 4.13 for the interpolation, with our own scripts for the force constants and sums", "known_error": "In our tests of r²SCAN, 11 of 136 crystals with a measured structure had an imaginary mode, and in 7 crystals whose lowest mode was at 20i to 73i cm⁻¹, VASP's lay within 9 cm⁻¹ of it."}, "notes": ["The force constants are from frozen waves at 6 distinct wavevectors, on a superlattice that is at least 11 Å across.", "The LO–TO splitting is from Born charges and ε∞ found by perturbation theory in our DFT code with r²SCAN.", "The optical frequencies at Γ are without the shift of the longitudinal modes.", "The zone's boundary is listed only where a wave doubles the cell.", "The dispersion's lines are in the reciprocal axes of the conventional cell, and run from Γ up to the wave that doubles the primitive cell. A point with * is interpolated, which is least sure for the lowest branches, and can make a real mode imaginary. At ζ = 0 the longitudinal modes have their shift for that direction.", "A negative frequency is an imaginary one.", "Wavevectors q are in the reciprocal axes of the conventional cell.", "The values leave out spin–orbit coupling.", "The remaining notes are on the crystal's structure and ground state.", "The gap in r²SCAN is typically 20 to 30% too narrow, by our tests."], "caution": "Some of these results are doubtful; see the notes after them.", "values": {"has_imaginary_modes": true, "most_imaginary_frequency_cm-1": -139, "most_imaginary_at": "Γ", "highest_frequency_cm-1": 769, "optical_frequencies_at_gamma_cm-1": [-139, -111, -56, -38, 32, 93, 102, 109, 150, 153, 155, 155, 170, 174, 181, 183, 187, 194, 195, 195, 195, 213, 217, 220, 232, 235, 239, 241, 243, 263, 263, 272, 272, 281, 299, 308, 309, 315, 319, 320, 325, 334, 350, 354, 368, 372, 376, 377, 389, 407, 430, 439, 440, 441, 468, 516, 530, 537, 558, 587, 603, 621, 641, 642, 664, 672, 683, 756, 757], "highest_longitudinal_frequency_at_gamma_cm-1": 768, "frequencies_at_zone_boundary_cm-1": {"q = (1, 0, 0)": [-132, -125, -58, -28, 57, 58, 61, 62, 75, 98, 106, 129, 137, 143, 156, 171, 179, 182, 192, 192, 193, 200, 203, 203, 209, 213, 218, 234, 238, 240, 251, 251, 253, 257, 272, 272, 286, 303, 305, 305, 308, 321, 330, 333, 334, 353, 369, 372, 378, 384, 394, 410, 410, 432, 447, 447, 456, 465, 519, 530, 537, 552, 589, 615, 641, 642, 664, 672, 698, 703, 756, 757], "q = (1/2, 1/2, 0)": [-97, -91, -52, -51, -37, 55, 76, 90, 117, 121, 128, 132, 136, 142, 147, 148, 151, 159, 161, 175, 178, 186, 199, 202, 209, 217, 226, 233, 238, 245, 250, 255, 268, 271, 272, 274, 278, 292, 303, 305, 311, 318, 326, 330, 334, 337, 346, 360, 370, 389, 389, 392, 420, 421, 465, 482, 491, 499, 554, 561, 565, 570, 574, 590, 600, 607, 622, 622, 730, 735, 763, 769], "q = (1, 0, 1/2)": [65, 65, 76, 76, 83, 83, 107, 107, 128, 128, 151, 151, 158, 158, 162, 162, 163, 163, 187, 187, 190, 190, 199, 199, 226, 226, 251, 251, 253, 253, 263, 263, 268, 268, 279, 279, 283, 283, 296, 296, 310, 310, 319, 319, 353, 353, 371, 371, 388, 388, 399, 399, 422, 422, 422, 422, 442, 442, 550, 550, 569, 569, 601, 601, 619, 619, 623, 623, 742, 742, 747, 747], "q = (0, 0, 1/2)": [80, 80, 83, 83, 86, 86, 94, 94, 119, 119, 133, 133, 147, 147, 169, 169, 173, 173, 176, 176, 192, 192, 221, 221, 226, 226, 248, 248, 251, 251, 268, 268, 279, 279, 282, 282, 289, 289, 290, 290, 309, 309, 323, 323, 335, 335, 368, 368, 384, 384, 397, 397, 425, 425, 430, 430, 440, 440, 548, 548, 584, 584, 593, 593, 618, 618, 622, 622, 741, 741, 746, 746], "q = (1/2, 1/2, 1/2)": [88, 88, 98, 98, 117, 117, 123, 123, 130, 130, 139, 139, 145, 145, 152, 152, 156, 156, 164, 164, 176, 176, 192, 192, 207, 207, 218, 218, 236, 236, 254, 254, 268, 268, 279, 279, 298, 298, 300, 300, 326, 326, 341, 341, 347, 347, 354, 354, 371, 371, 388, 388, 445, 445, 448, 448, 464, 464, 533, 533, 571, 571, 598, 598, 647, 647, 652, 652, 728, 728, 729, 729]}, "dispersion_cm-1": {"(ζ, 0, 0)": {"ζ = 0": [-139, -111, -56, -38, 0, 0, 0, 32, 93, 102, 109, 150, 153, 155, 155, 170, 174, 181, 183, 187, 194, 195, 195, 195, 217, 220, 232, 235, 239, 241, 243, 247, 263, 263, 272, 272, 281, 300, 308, 309, 315, 320, 323, 325, 334, 350, 368, 372, 376, 377, 389, 407, 430, 439, 440, 441, 453, 468, 516, 530, 537, 558, 587, 621, 641, 641, 664, 672, 683, 713, 756, 757], "ζ = 1/2*": [-136, -117, -51, -44, 31, 33, 51, 57, 83, 93, 107, 145, 146, 149, 165, 169, 174, 177, 181, 182, 194, 198, 202, 208, 212, 217, 230, 234, 237, 239, 242, 251, 259, 260, 272, 272, 284, 299, 307, 309, 313, 319, 327, 330, 334, 352, 369, 373, 374, 384, 387, 408, 421, 435, 443, 445, 454, 467, 518, 530, 537, 555, 588, 618, 641, 642, 664, 672, 688, 710, 756, 757], "ζ = 1": [-132, -125, -58, -28, 57, 58, 61, 62, 75, 98, 106, 129, 137, 143, 156, 171, 179, 182, 192, 192, 193, 200, 203, 203, 209, 213, 218, 234, 238, 240, 251, 251, 253, 257, 272, 272, 286, 303, 305, 305, 308, 321, 330, 333, 334, 353, 369, 372, 378, 384, 394, 410, 410, 432, 447, 447, 456, 465, 519, 530, 537, 552, 589, 615, 641, 642, 664, 672, 698, 703, 756, 757]}, "(0, ζ, 0)": {"ζ = 0": [-139, -111, -56, -38, 0, 0, 0, 32, 93, 102, 109, 150, 154, 155, 155, 170, 174, 181, 183, 187, 194, 195, 195, 200, 213, 219, 220, 232, 235, 239, 241, 243, 263, 263, 272, 272, 281, 299, 308, 309, 319, 320, 325, 334, 346, 350, 354, 369, 372, 377, 389, 407, 430, 438, 440, 441, 468, 516, 517, 530, 537, 561, 587, 603, 621, 641, 641, 664, 683, 734, 757, 768], "ζ = 1/2*": [-97, -91, -53, -50, -37, 55, 74, 95, 112, 122, 128, 130, 134, 143, 147, 148, 156, 158, 170, 171, 182, 183, 187, 202, 214, 226, 226, 232, 232, 244, 248, 258, 264, 269, 273, 278, 285, 285, 301, 305, 317, 319, 322, 324, 337, 339, 345, 360, 370, 388, 391, 393, 419, 423, 465, 484, 489, 501, 552, 561, 566, 570, 574, 593, 597, 607, 622, 622, 730, 735, 763, 769], "ζ = 1": [-132, -125, -58, -28, 57, 58, 61, 62, 75, 98, 106, 129, 137, 143, 156, 171, 179, 182, 192, 192, 193, 200, 203, 203, 209, 213, 218, 234, 238, 240, 251, 251, 253, 257, 272, 272, 286, 303, 305, 305, 308, 321, 330, 333, 334, 353, 369, 372, 378, 384, 394, 410, 410, 432, 447, 447, 456, 465, 519, 530, 537, 552, 589, 615, 641, 642, 664, 672, 698, 703, 756, 757]}, "(0, 0, ζ)": {"ζ = 0": [-134, -111, -38, 0, 0, 0, 32, 93, 102, 109, 145, 150, 153, 155, 155, 170, 175, 181, 183, 187, 195, 195, 195, 197, 213, 217, 220, 232, 235, 239, 241, 243, 263, 263, 272, 281, 299, 308, 309, 315, 319, 320, 325, 334, 350, 354, 368, 372, 376, 377, 389, 407, 410, 430, 439, 440, 441, 468, 516, 530, 541, 558, 587, 603, 621, 641, 664, 672, 683, 728, 756, 757], "ζ = 1/4*": [-83, -57, 41, 49, 55, 58, 88, 103, 103, 116, 141, 146, 146, 157, 161, 164, 167, 180, 193, 195, 199, 200, 204, 207, 220, 220, 224, 232, 235, 239, 244, 245, 269, 271, 280, 298, 298, 304, 306, 308, 310, 316, 324, 327, 345, 348, 353, 375, 377, 380, 398, 403, 408, 428, 434, 437, 440, 457, 524, 552, 565, 569, 589, 596, 608, 610, 652, 660, 714, 735, 753, 754], "ζ = 1/2": [80, 80, 83, 83, 86, 86, 94, 94, 119, 119, 133, 133, 147, 147, 169, 169, 173, 173, 176, 176, 192, 192, 221, 221, 226, 226, 248, 248, 251, 251, 268, 268, 279, 279, 282, 282, 289, 289, 290, 290, 309, 309, 323, 323, 335, 335, 368, 368, 384, 384, 397, 397, 425, 425, 430, 430, 440, 440, 548, 548, 584, 584, 593, 593, 618, 618, 622, 622, 741, 741, 746, 746]}}, "density_of_states": {"bin_width_cm-1": 40, "percent_of_modes": [1, 4, 6, 9, 10, 8, 8, 9, 8, 6, 4, 4, 1, 3, 5, 3, 2, 0, 5, 1], "percent_imaginary": 2.3}, "mean_frequency_cm-1": null, "zero_point_energy_meV_per_atom": null, "vibrational_entropy_J_per_K_mol_atoms": null, "isochoric_heat_capacity_J_per_K_mol_atoms": null}, "structure": {"cell": {"a": 19.688, "b": 5.682, "c": 5.629}, "sites": [["Ca", "4c", 0, 0.2271, 0.25], ["Ca", "8g", 0.1911, 0.2401, 0.25], ["Sn", "8g", 0.1005, 0.7465, 0.25], ["O", "4c", 0, 0.6396, 0.25], ["O", "8e", 0.0765, 0, 0], ["O", "8e", 0.3753, 0, 0], ["O", "8g", 0.2002, 0.8415, 0.25]], "relaxed_in": "r²SCAN", "starting_structure": "a guess, made by putting other elements into another crystal's structure, and relaxing or resizing it with learned potentials"}, "ground_state": {"method": "r²SCAN", "program": "our DFT code", "energy_above_hull_meV_per_atom": 58, "magnetic_order": "none"}, "notes_on_the_results": {"notes": ["There are imaginary modes at 3 of the 6 wavevectors that were calculated. The lowest calculated mode is 139i cm⁻¹ at Γ. It has 60% of its kinetic energy on O and 40% on Ca, and moves the atoms mostly along c. O moves furthest. So the crystal would distort at 0 K, unless zero-point motion prevents it. Heat can make such a structure stable, which harmonic phonons can't show.", "The sums over the modes don't count as values, since they need every mode to be real. With every imaginary mode, which is 2.3% of all, taken as a real one of the same size, the sums over the zone give a mean frequency of 321 cm⁻¹, a zero-point energy of 59.8 meV per atom, and at 298 K an entropy of 22.0 and a heat capacity of 19.9 J/(K·mol of atoms). The lowest gap in the spectrum runs from 672 to 683 cm⁻¹.", "The remaining notes are on the crystal's structure and ground state.", "Another structure of this formula, one from the Materials Project in space group Cmc2_1, lies 33 meV per atom below the crystal."]}, "run_times": {"this_property": ["Our DFT code, r²SCAN single point (24 atoms, 72 k-points): 26 s on 4 vCPUs (AMD EPYC).", "Our DFT code, r²SCAN single point, 96 runs: from 13 s (24 atoms, 72 k-points) to 58 s (48 atoms, 36 k-points) on 16 vCPUs, summing to 50 min.", "Our DFT code, r²SCAN DFPT permittivity and Born charges with their ground state (24 atoms, 32 k-points, further k-points of its own for the field's response): 27 s on 16 vCPUs (AMD EPYC).", "phonopy, phonon spectrum and thermal properties from given force constants (24 atoms): 8 s on 4 vCPUs (AMD EPYC).", "phonopy, phonon density of states from given force constants (24 atoms): 4 s on 4 vCPUs (AMD EPYC).", "phonopy, phonon dispersion from given force constants (24 atoms): 3 s on 4 vCPUs (AMD EPYC).", "Together these used 13 vCPU-hours."]}}